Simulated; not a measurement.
{"formula": "Ba5OS4", "space_group": "I4", "property": "lattice thermal conductivity", "of": {"temperature_K": 600}, "method": {"name": "the phonons' Boltzmann equation with three-phonon, four-phonon and isotope scattering, and wave-like tunnelling between branches, on forces from r²SCAN+rVV10", "program": "The DFT code, phono3py 4.13 and FourPhonon 1.3, with our own scripts for the force constants", "known_error": "In our tests near 300 K, some in PBEsol, crystals that were too anharmonic for this method or had imaginary modes came out at 0.3 to 4 times the measured value."}, "notes": ["The crystal is taken as perfectly ordered, and any mixing of its elements on one kind of site, as in a solid solution, would usually lower the conductivity, and greatly if their masses differ widely.", "An element's sites are numbered in the order in which the structure lists them.", "Wavevectors q are in the reciprocal axes of the conventional cell.", "The remaining notes are on the crystal's structure and ground state.", "The gap in r²SCAN+rVV10 is typically 20 to 30% too narrow, by our tests."], "caution": "Some of these results are doubtful; see the notes after them.", "values": {"conductivity_W_per_m_K": null}, "structure": {"cell": {"a": 9.801, "c": 6.342}, "sites": [["Ba", "2a", 0, 0, 0], ["Ba", "8c", 0.0901, 0.2789, 0.4544], ["O", "2a", 0, 0, 0.4013], ["S", "8c", 0.0945, 0.3002, 0.9507]], "relaxed_in": "r²SCAN+rVV10", "starting_structure": "a calculated one from the Alexandria database"}, "ground_state": {"method": "r²SCAN+rVV10", "program": "dft", "energy_above_hull_meV_per_atom": 62, "magnetic_order": "none"}, "notes_on_the_results": {"notes": ["The conductivity isn't settled, since at 600 K the calculated widths of its phonons are on average 28.8% of their frequencies, counting none as over 100%, and we trust this perturbation theory only up to 8%. Without four-phonon scattering, whose calculated rates are unsure once they are so high, the mean width would be 12.1%. The fitted force constants give no imaginary phonon.", "The solution itself came to 0.49 W/(m K), as a mean over directions. That and the figures below may be far off, and count as no values. In our tests, crystals that were too anharmonic mostly came out at 0.4 to 0.9 times their measured conductivities, but CuI at 4 times. The force constants were fitted to the forces in 142 randomly displaced supercells, with Born charges found by perturbation theory with r²SCAN.", "By direction, the solution came to 0.51 W/(m K) in the plane of a and b, and 0.43 along c.", "The heat capacity is 1.34 MJ/(m³ K). In displacements as large as classical thermal motion's, the cubic forces are 27% of the harmonic ones. The strongest bonds set that figure, which says little of a loosely held atom. Over all the modes, most of which carry little heat, the phonons' widths are on average 28.8% of their frequencies, and would be 12.1% without four-phonon scattering. Four-phonon collisions make 36% of the scattering of those that carry the heat.", "Half of the heat is carried by phonons below 26 cm⁻¹, and nine tenths below 175, in a spectrum that reaches 314. Half is carried by free paths of over 8.2 nm, in modes that hold 0.24% of the heat capacity. Half is carried by phonons that are faster than 2.0 km/s, and half by those that live longer than 3.1 ps. These medians follow whichever modes still carry the heat, so more scattering can raise them.", "By frequency, in steps of 25 cm⁻¹ from zero, the shares of the heat are 47, 26, 7, 5, 4, 1, 1, 3, 2 and 1%, with 4% above 250. By branch, counted from the lowest at each wavevector, the first 6 carry 44, 15, 14, 3, 1 and 1%, and the other 24 together 22%.", "These are the 8 modes with the largest shares of the heat on this mesh of 882 wavevectors, each with its number of equivalent wavevectors, its frequency, speed and lifetime, and their joint share: branch 1 at q = (1/7, 0, 0), ×4, 10 cm⁻¹, 2.0 km/s, 84 ps, 15.2%; branch 1 at q = (1/7, 1/7, 0), ×4, 14 cm⁻¹, 2.0 km/s, 50 ps, 8.0%; branch 3 at q = (1/7, 0, 1/9), ×8, 30 cm⁻¹, 3.8 km/s, 3.3 ps, 4.3%; branch 1 at q = (2/7, 0, 0), ×4, 19 cm⁻¹, 1.9 km/s, 24 ps, 3.1%; branch 2 at q = (1/7, 0, 0), ×4, 12 cm⁻¹, 2.7 km/s, 9.1 ps, 3.0%; branch 3 at q = (0, 0, 1/9), ×2, 26 cm⁻¹, 4.2 km/s, 5.6 ps, 2.9%; branch 1 at q = (1/7, 0, 1/9), ×8, 17 cm⁻¹, 2.3 km/s, 6.0 ps, 2.8%; branch 1 at q = (2/7, 1/7, 0), ×4, 22 cm⁻¹, 2.0 km/s, 20 ps, 2.6%. The modes nearest Γ also stand for the longer waves that the mesh misses, so their shares, and those of the lowest frequencies, depend on the mesh. The four-phonon rates are sampled at random, so the lifetime and share of a mode that is scattered mostly that way can be far off.", "It would be 40% higher without four-phonon scattering, the same with one isotope of each element, and the same by relaxation times, which treat every collision as resisting the flow. Tunnelling between modes gives 53% of it, or 0.26 W/(m K), which is left out of the shares of the heat above. Our own correction for the longest sound waves, which phono3py's mesh samples poorly, gives 8% of the conductivity. In grains of 100 nm, whose walls scatter every phonon, it is 0.43 W/(m K), or 88% as much. That includes 0.26 W/(m K) of tunnelling, which was calculated again with the walls' scattering added to the modes' widths. Of the heat in those grains, tunnelling aside, half is carried below 30 cm⁻¹ and nine tenths below 191, and the lowest three branches carry 65%. With tunnelling, the conductivity within such a grain is 0.44 W/(m K) along a, 0.44 along b and 0.41 along c. Tunnelling isn't calculated again for the mean values without four-phonon scattering and with one isotope of each element, but is held at 0.26 W/(m K).", "By the fitted force constants, the lowest optical mode at Γ is 49 cm⁻¹, moving the atoms mostly perpendicular to c, with 100% of its kinetic energy on Ba (100% on Ba2); and the lowest mode of the waves that double the cell, at q = (1/2, 0, 1/2), is 37 cm⁻¹, with 95% of its kinetic energy on Ba (57% on Ba1 and 38% on Ba2). Under 40 cm⁻¹ the fit can be off by tens of cm⁻¹, and can hide a weak instability. A mode can be low because its atoms are heavy, so these shares needn't show which atom is held most loosely.", "At 600 K its phonons are strongly damped. Heat then also shifts their frequencies, which is left out, and can change the value by a third or more.", "A separate calculation of its harmonic spectrum, by frozen waves, found no imaginary mode at its own wavevectors."]}, "run_times": {"this_property": ["Drawing of randomly displaced supercells: 2 s on 4 vCPUs (Intel Xeon).", "r²SCAN+rVV10 single point, 90 runs: from 10 s (30 atoms, 2 k-points) to 24 s (50 atoms, 2 k-points) on 4 vCPUs, summing to 23 min.", "r²SCAN+rVV10 single point, 56 runs: from 5 s (40 atoms, 4 k-points) to 18 s (50 atoms, 2×2×2 k-mesh) on 16 vCPUs (AMD EPYC), summing to 8.8 min.", "r²SCAN DFPT permittivity and Born charges with their ground state (10 atoms, 45 k-points, further k-points of its own for the field's response): 23 s on 4 vCPUs (Intel Xeon 6975P-C).", "phono3py and FourPhonon, phonon Boltzmann transport with three-phonon scattering and randomly sampled four-phonon processes, after a fit of force constants to given forces (10 atoms, 882 three-phonon q-points): 4.1 min on 16 vCPUs (AMD EPYC).", "Together these used 5.0 vCPU-hours."]}}